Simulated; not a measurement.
{"formula": "SrCdGeCl6", "space_group": "P4_2nm", "property": "orbital make-up of the electronic states", "method": {"name": "r²SCAN+rVV10, with Löwdin's projections of the states", "program": "our DFT code", "known_error": "In our tests on 61 crystals, our DFT code and VASP agreed within 0.05 eV on a centre and 1 point on a share nine times in ten, but another choice of orbitals often changes a share by 10 to 60% of itself, and typically moves a centre by 0.1 eV, or by 0.3 for an early metal's d and 0.7 for a metal's p."}, "notes": ["Our DFT code projects the states on free atoms' orbitals, made orthogonal by Löwdin's method, and our own script averages over energy, so counts and shares are approximate.", "A shell's centre is the mean energy of the middle 80% of its filled states, over all its element's atoms, and its marks are the means around their 10% and 90% points. Its count includes its share of the bonds, so a formally empty shell has one too.", "In our tests against measurement (in arXiv:1505.05245 and arXiv:2007.11150), r²SCAN put the d states of Zn and Cd 1.6 to 3.2 eV too high.", "Energies are from the valence-band top, and states are counted down to −17 eV. A shell may have gaps between its marks, so its centre is a mean and needn't be a level. Weight in a distant band can pull a mark far out, and the centre too.", "The shares of the highest filled and the lowest empty state are means over any states that are degenerate with them. Those within 0.3 eV can differ, since a flatter band nearby can outweigh that state.", "The empty d shell of Sr is projected on for the shares, and not for the counts.", "The d shell of Sr is wide enough to take in part of the neighbours' states, so its weight in the filled states can be too high.", "The remaining notes are on the crystal's structure and ground state.", "The gap of a halide in r²SCAN+rVV10 is typically 25 to 35% too narrow, by our tests."], "caution": "Some of these results are doubtful; see the notes after them.", "structure": {"cell": {"a": 6.378, "c": 12.302}, "sites": [["Sr", "2a", 0, 0, 0], ["Cd", "2a", 0, 0, 0.3321], ["Ge", "2a", 0, 0, 0.6667], ["Cl", "4c", 0.1837, 0.1837, 0.4992], ["Cl", "4c", 0.2044, 0.2044, 0.1797], ["Cl", "4c", 0.2079, 0.2079, 0.8238]], "relaxed_in": "r²SCAN+rVV10", "starting_structure": "a calculated one from the Alexandria database"}, "values": {"filled_shells": {"Cd 4d": {"electrons_per_atom": 10.0, "centre_eV": -7.34, "lower_mark_eV": -7.5, "upper_mark_eV": -6.8}, "Ge 4s": {"electrons_per_atom": 2.0, "centre_eV": -5.41, "lower_mark_eV": -9.1, "upper_mark_eV": -0.1}, "Ge 4p": {"electrons_per_atom": 1.4, "centre_eV": null, "lower_mark_eV": null, "upper_mark_eV": -2.5}, "Cl 3p": {"electrons_per_atom": 5.6, "centre_eV": -2.14, "lower_mark_eV": -3.9, "upper_mark_eV": -1.1}}, "shares_within_0.3_eV_of_the_valence_band_top_percent": {"Cl 3p": 67, "Ge 4s": 27, "Sr 4d": 2, "Cd 4d": 1, "the rest": 3}, "shares_within_0.3_eV_of_the_conduction_band_bottom_percent": {"Ge 4p": 34, "Cl 3p": 13, "Sr 4d": 4, "the rest": 48}, "shares_of_the_highest_filled_state_percent": {"Cl 3p": 68, "Ge 4s": 27, "Sr 4d": 2, "Cd 4d": 1, "the rest": 2}, "shares_of_the_lowest_empty_state_percent": {"Ge 4p": 35, "Cl 3p": 12, "Sr 4d": 5, "the rest": 49}}, "ground_state": {"method": "r²SCAN+rVV10", "program": "our DFT code", "energy_above_hull_meV_per_atom": 78, "magnetic_order": "none"}, "notes_on_the_results": {"notes": ["Part of Ge 4p lies far down, among the s bands, which pull its lower mark down to −14.4 eV, and can pull its centre too, which comes out at −4.98 eV, so neither is given as a value.", "The rest of the states lies in shells that aren't named, such as most elements' outer s, or in no orbital, as between the atoms. At the conduction-band bottom it is so large that the named shells are a poor description. Most metals' empty p shells aren't projected on, so their neighbours' counts and shares take in part of that weight."]}, "run_times": {"this_property": ["Our DFT code, r²SCAN+rVV10 single point with density of states, 2 runs (18 atoms, 48 k-points, 405-point k-mesh for the density of states): 49 to 56 s each on 16 vCPUs (Intel Xeon).", "Of these, the runs added for the analysis of the shells (methods run: r²SCAN+rVV10) used 13 vCPU-minutes.", "Of these, the runs added for the analysis of the band edges (methods run: r²SCAN+rVV10) used 15 vCPU-minutes.", "A calculation may also rest on runs that weren't added for it."]}}